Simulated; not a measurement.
{"formula": "Rb5Pb3Br12", "space_group": "P-62m", "property": "electric field gradients and quadrupole couplings", "method": {"name": "r²SCAN+rVV10", "program": "dft", "known_error": "In our tests on 74 crystals, 83 quadrupole couplings of various elements lay typically 10% from the measured ones, and within 25% four times in five, though small ones can be far off."}, "notes": ["The gradients are for atoms at rest. Vzz is the tensor's principal value of largest size. A coupling is the size of eQVzz/h, for the isotope's tabulated quadrupole moment Q (Stone, IAEA, INDC(NDS)-0833, 2021). A site's number counts its element's sites in the structure's order.", "Spin–orbit coupling is left out, which can move the gradients at and beside Pb. In our tests it moved some heavy elements' by next to nothing, and Bi's in Bi₂Se₃ by over half.", "We haven't compared a gradient at Pb with measurement, so the known error doesn't cover it."], "caution": "Some of these results are doubtful; see the notes after them.", "values": {"sites": {"Rb1": {"Vzz_1e21_V_per_m2": -0.77, "asymmetry": 0.0, "isotope": "87Rb", "quadrupole_coupling_size_MHz": 2.49, "highest_NQR_line_MHz": 1.24}, "Rb2": {"Vzz_1e21_V_per_m2": 2.76, "asymmetry": 0.53, "isotope": "87Rb", "quadrupole_coupling_size_MHz": 8.92, "highest_NQR_line_MHz": 4.67}, "Pb": {"Vzz_1e21_V_per_m2": 10.6, "asymmetry": 0.93}, "Br1": {"Vzz_1e21_V_per_m2": 18.2, "asymmetry": 0.68, "Vzz_axis": "along c", "isotope": "79Br", "quadrupole_coupling_size_MHz": 136, "highest_NQR_line_MHz": 72.8}, "Br2": {"Vzz_1e21_V_per_m2": 14.4, "asymmetry": 0.79, "Vzz_axis": "along c", "isotope": "79Br", "quadrupole_coupling_size_MHz": 107, "highest_NQR_line_MHz": 59.0}, "Br3": {"Vzz_1e21_V_per_m2": 16.8, "asymmetry": 0.2, "Vzz_axis": "at right angles to c (towards a neighbouring Pb)", "isotope": "79Br", "quadrupole_coupling_size_MHz": 126, "highest_NQR_line_MHz": 63.2}}}, "structure": {"cell": {"a": 13.659, "c": 4.564}, "sites": [["Rb", "2c", "1/3", "2/3", 0], ["Rb", "3f", 0.2823, 0, 0], ["Pb", "3g", 0.6688, 0, 0.5], ["Br", "3f", 0.5283, 0, 0], ["Br", "3f", 0.816, 0, 0], ["Br", "6k", 0.2002, 0.4495, 0.5]], "relaxed_in": "r²SCAN+rVV10", "starting_structure": "a guess, made by putting other elements into another crystal's structure, and relaxing or resizing it with learned potentials"}, "ground_state": {"method": "r²SCAN+rVV10", "program": "dft", "energy_above_hull_meV_per_atom": 25, "magnetic_order": "none"}, "notes_on_the_results": {"notes": ["By Löwdin's projections, Br1's p orbital along the axis of Vzz holds 1.69 electrons, and the two across it 1.88 each on average; Br2's p orbital along the axis of Vzz holds 1.74 electrons, and the two across it 1.88 each on average; Br3's p orbital along the axis of Vzz holds 1.73 electrons, and the two across it 1.93 each on average. These counts move charge from anions to cations, so they compare only between sites with like neighbours, and to about 0.03 electron. In our tests such counts followed large changes of a gradient, but not always those of about 10%.", "At Rb1, Rb2 and Pb, a coarser mesh of k-points may change the gradient by up to a quarter, or by 0.04 × 10²¹ V/m² where it is small.", "Where the asymmetry is near 1, Vzz's sign and axis say little.", "The remaining notes are on the crystal's structure and ground state.", "In our runs, under 1% of the halogen-rich crystals that began from a measured structure were metals without moments. So the real crystal may distort, split its valences or take moments, and have a gap, though HSE06 seldom opened one in such a metal's own structure."]}, "run_times": {"this_property": ["r²SCAN+rVV10 single point with electric field gradients, 2 runs (20 atoms): 54 s (350 k-points) and 56 s (176 k-points) on 16 vCPUs (Intel Xeon).", "r²SCAN+rVV10 single point (20 atoms, 176 k-points): 60 s on 16 vCPUs (Intel Xeon).", "Together these used 45 vCPU-minutes."]}}